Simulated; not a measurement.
{"formula": "Te", "space_group": "R-3", "property": "doping limits", "method": {"name": "r²SCAN+rVV10 supercells of the charged native defects, at one k-point, corrected for their size, and set against HSE06's band edges", "program": "VASP 6.6.1, with our DFT code for the band edges and the permittivity, and pydefect 0.10.1 for the correction", "known_error": "Where two crystals' limits differed by 0.75 eV or more, the one with the lower value had reached the higher measured carrier density in 26 of 26 p-type pairs, mostly against three oxides, and 36 of 47 n-type ones, and in wide gaps the limits can be too hopeful by 0.7 eV or more."}, "notes": ["A limit is the Fermi level at which the first of these native defects costs nothing, and says nothing of whether a dopant dissolves or is shallow.", "The remaining notes are on the crystal's structure and ground state.", "Without spin–orbit coupling, a narrow gap in r²SCAN+rVV10 of a compound of Sb, Te, Hg or Tl can be too wide as well as too narrow."], "structure": {"cell": {"a": 12.228, "c": 4.813}, "sites": [["Te", "18f", 0.0377, 0.2191, 0.1476]], "relaxed_in": "r²SCAN+rVV10", "starting_structure": "a calculated one from the Alexandria database"}, "values": {"host_band_gap_eV": 0.89, "p_type_limit_above_valence_band_eV": -0.16, "n_type_limit_below_conduction_band_eV": 0.28, "growth_for_these_limits": "that of the element itself"}, "ground_state": {"method": "r²SCAN+rVV10", "program": "our DFT code", "energy_above_hull_meV_per_atom": 27, "magnetic_order": "none"}, "notes_on_the_results": {"notes": ["The limits are from vacancies of Te; interstitial Te. Net charges are in brackets, with any spin. The elements' usual charges are no guide here, so each is taken with its electrons paired at growing charges of both signs, up to one that is too great for it, and beyond 4 only as far as its ions' full charges lead. Unpaired electrons are tried where one of those states has a level for them. A listed state needn't be the defect's stable one anywhere in the gap, and at a high charge may include carriers that the host traps beside it. A defect that rebuilds its bonds in a way that wasn't calculated may cost less, which would make a limit too hopeful. The supercell has 48 atoms, and its images lie 12.2 Å apart. There, at one mean-value k-point, away from Γ, VASP relaxed 30 defect structures with PBEsol, and then, with r²SCAN+rVV10, each defect's best at each charge that it held. A relaxation stops, often at its first step in the second functional, once it is predicted to gain under 4 meV more in the first or 8 meV in the second, and that gain is counted. One that runs out of steps may have up to 50 meV left. The size correction (after Kumagai and Oba) uses a static permittivity of 20 to 68 by axis.", "Aligned by the mean electrostatic potential, HSE06's valence-band top lies 0.19 eV below r²SCAN+rVV10's, and its conduction-band bottom 0.13 eV above r²SCAN+rVV10's, whose gap is 0.58 eV with the supercell's settings. These values leave out spin–orbit coupling, which narrows the ground state's gap by 0.02 eV.", "p-type limit: −0.16 eV, counted from the valence-band top into the gap, and so inside the band. Only with the Fermi level there would interstitial Te (2+) cost nothing. By HSE06's edges that is too near the edge to tell whether p-type doping is hindered. This is with a chemical potential, counted from the element at 0 K, of 0.00 eV for Te, in equilibrium with elemental Te.", "In that growth, with the Fermi level at the valence-band top, the formation energies, in the order in which the donors would pin it, are 0.32 eV for interstitial Te (2+), 0.97 eV for interstitial Te (4+) and 0.97 eV for interstitial Te (3+, spin 1/2). Where a defect costs more at a greater charge, by these energies it never takes that charge with the Fermi level in the gap. Interstitial Te (2+) has 6 Te at 2.97 to 3.31 Å.", "n-type limit: 0.28 eV, counted from the conduction-band bottom into the gap. With the Fermi level there, the Te vacancy (4−) costs nothing. By HSE06's edges that is too near the edge to tell whether n-type doping is hindered. This is in the same growth.", "In that growth, with the Fermi level at the conduction-band bottom, the formation energies, in the order in which the acceptors would pin it, are −1.12 eV for the Te vacancy (4−), −0.31 eV for the Te vacancy (2−), −0.26 eV for the Te vacancy (3−, spin 1/2), 0.61 eV for interstitial Te (2−) and 0.56 eV for the Te vacancy (−, spin 1/2). Where a defect costs more at a greater charge, by these energies it never takes that charge with the Fermi level in the gap. Around the Te vacancy (4−), one Te atom nearby moves 2.1 Å, to lie between two empty sites, and then has 3 Te at 2.81 to 3.42 Å, while one other Te atom moves 1.1 Å towards the site.", "The Te vacancy (2+) and the Te vacancy (+) are left out, since each doesn't hold that charge here, and takes electrons from the valence band or from distant atoms. Interstitial Te (4−) and interstitial Te (3−) are left out, since each doesn't hold that charge here, and gives electrons to the conduction band or to distant atoms. Whether a defect holds a charge was tested only in PBEsol or r²SCAN, so a state that is left out might be held with the Fermi level between r²SCAN's band edge and HSE06's. The p-type limit lies beyond r²SCAN's own band edge, so such a state could pin the Fermi level sooner. A hole or an electron in a wide orbital that is made of a band's own states is taken to move with that band's edge from r²SCAN to HSE06. The formation energies above include that change, which is 0.38 eV for interstitial Te (4+), 0.19 eV for interstitial Te (3+, spin 1/2), 0.19 eV for the Te vacancy (−, spin 1/2) and 0.19 eV for the Te vacancy (3−, spin 1/2).", "The remaining notes are on the crystal's structure and ground state.", "The crystal lies 27 meV per atom above another structure of this formula, a measured one (COD 9008580) in space group P3_221, whose strongest bonds, judged by their lengths, form chains."]}, "run_times": {"this_property": ["Our DFT code, r²SCAN single point, 2 runs (6 atoms): 6 s (54 k-points) and 9 s (200 k-points) on 4 vCPUs (AMD EPYC).", "Our DFT code, r²SCAN single point with band energies, 6 runs (6 atoms, 112 k-points): from 7 s (bands at 23 k-points) to 18 s (bands at 135 k-points) on 4 vCPUs (AMD EPYC), summing to 63 s.", "Our DFT code, HSE06 single point with band energies (6 atoms, 112 k-points, bands at 12 k-points): 2.9 min on 16 vCPUs (AMD EPYC).", "Our DFT code, r²SCAN single point with band energies (6 atoms, 112 k-points, bands at 4 k-points): 7 s on 4 vCPUs (AMD EPYC).", "Our DFT code, r²SCAN DFPT Γ-point phonons, permittivity and Born charges with their ground state (6 atoms, 200 k-points, 2,048-point k-mesh for the density and further k-points of its own for the field's response): 2.1 min on 16 vCPUs (AMD EPYC).", "pydefect, finite-size charge corrections, 38 runs: 2 to 4 s each on 4 vCPUs, summing to 81 s.", "Its runs, timed or not, include those on the perfect crystal, and any on an element, but not those behind its hull of competing phases."]}}